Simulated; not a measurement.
{"formula": "InSbTe2", "space_group": "R3m", "property": "orbital make-up of the electronic states", "method": {"name": "r²SCAN+rVV10, with Löwdin's projections of the states", "program": "our DFT code", "known_error": "In our tests on 61 crystals, our DFT code and VASP agreed within 0.05 eV on a centre and 1 point on a share nine times in ten, but another choice of orbitals often changes a share by 10 to 60% of itself, and typically moves a centre by 0.1 eV, or by 0.3 for an early metal's d and 0.7 for a metal's p."}, "notes": ["Our DFT code projects the states on free atoms' orbitals, made orthogonal by Löwdin's method, and our own script averages over energy, so counts and shares are approximate.", "A shell's centre is the mean energy of the middle 80% of its filled states, over all its element's atoms, and its marks are the means around their 10% and 90% points. Its count includes its share of the bonds, so a formally empty shell has one too.", "Energies are from the Fermi level, and states are counted down to −17 eV. A shell may have gaps between its marks, so its centre is a mean and needn't be a level. Weight in a distant band can pull a mark far out, and the centre too.", "Densities of states are of both spins, and are converged to about 5%, except beside narrow peaks and in dips. Those at the Fermi level are averaged over about 0.1 eV, so beside a steep edge they take in its tail.", "The rest of the states lies in shells that aren't named, such as most elements' outer s, or in no orbital, as between the atoms.", "These states are calculated without spin–orbit coupling, which would split In 5p, Sb 5p and Te 5p."], "structure": {"cell": {"a": 4.329, "c": 24.197}, "sites": [["In", "3a", 0, 0, 0], ["Sb", "3a", 0, 0, 0.1735], ["Te", "3a", 0, 0, 0.5848], ["Te", "3a", 0, 0, 0.7681]], "relaxed_in": "r²SCAN+rVV10", "starting_structure": "a calculated one from the Alexandria database"}, "values": {"filled_shells": {"In 5s": {"electrons_per_atom": 1.8, "centre_eV": -4.16, "lower_mark_eV": -6.5, "upper_mark_eV": -0.8}, "In 5p": {"electrons_per_atom": 1.3, "centre_eV": null, "lower_mark_eV": null, "upper_mark_eV": -1.3}, "Sb 5s": {"electrons_per_atom": 1.9, "centre_eV": -9.27, "lower_mark_eV": -12.7, "upper_mark_eV": -2.3}, "Sb 5p": {"electrons_per_atom": 2.7, "centre_eV": null, "lower_mark_eV": null, "upper_mark_eV": -2.0}, "Te 5s": {"electrons_per_atom": 1.8, "centre_eV": -11.59, "lower_mark_eV": -12.9, "upper_mark_eV": -7.4}, "Te 5p": {"electrons_per_atom": 4.3, "centre_eV": -3.17, "lower_mark_eV": -6.2, "upper_mark_eV": -1.1}}, "states_at_the_fermi_level_per_eV_per_atom": 0.048, "mean_states_per_eV_per_atom_in_ranges_from_the_fermi_level": {"−1.5 to 0 eV": 0.37, "−0.3 to 0 eV": 0.05, "0 to 0.3 eV": 0.078, "0 to 1.5 eV": 0.58}, "shares_at_the_fermi_level_percent": {"In 5p": 36, "Sb 5p": 31, "Te 5p": 19, "In 5s": 5, "Te 5s": 4, "Sb 5s": 2, "the rest": 3}, "states_at_the_fermi_level_per_eV_per_atom_of_its_element": {"In 5s": 0.01, "In 5p": 0.069, "Sb 5s": 0.004, "Sb 5p": 0.058, "Te 5s": 0.004, "Te 5p": 0.018}}, "ground_state": {"method": "r²SCAN+rVV10", "program": "our DFT code", "energy_above_hull_meV_per_atom": 135, "magnetic_order": "none"}, "notes_on_the_results": {"notes": ["Part of In 5p lies far down, among the s bands, which pull its lower mark down to −12.1 eV, and can pull its centre too, which comes out at −4.49 eV, so neither is given as a value.", "Part of Sb 5p lies far down, among the s bands, which pull its lower mark down to −9.4 eV, and can pull its centre too, which comes out at −4.23 eV, so neither is given as a value.", "Within 1.5 eV of the Fermi level the density of states, per eV and atom and averaged over about 0.1 eV, is highest (0.94) at +1.40 eV. Within 1.5 eV of the Fermi level it is lowest (0.032) at −0.05 eV.", "The remaining notes are on the crystal's structure and ground state.", "Another structure of this formula, one built by analogy with a form of TlSbTe₂, in space group R-3m, lies 47 meV per atom below the crystal."]}, "run_times": {"this_property": ["Our DFT code, r²SCAN+rVV10 single point with density of states (4 atoms, 10×10×10 k-mesh, 18×18×18 k-mesh for the density of states): 18 s on 16 vCPUs (AMD EPYC)."]}}